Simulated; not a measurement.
{"formula": "K2NpSnO6", "space_group": "Fm-3m", "property": "Mössbauer parameters", "of": {"nucleus": "237Np"}, "method": {"name": "r²SCAN", "program": "dft", "known_error": "In our tests its isomer shifts missed 6 measured ones by 6 mm/s on average, of a range of 92."}, "notes": ["The parameters are for atoms at rest. They are calculated with harder PAW data than usual. Velocities are for the γ ray of 59.54 keV. They are calculated without the U, on the structure and in the magnetic order that r²SCAN+U gave. The coupling is eQVzz, for the ground level's tabulated quadrupole moment Q of +3886 mb (Stone, IAEA, INDC(NDS)-0833, 2021).", "The isomer shift is against NpAl₂, from the density at the nucleus by a straight line that is fitted to the measured shifts of 6 sites. So few sites, of which only one is in a metal, make the known error itself unsure. The one of Np(VI) was missed by 16 mm/s when it was left out of the fit. We haven't compared this nucleus's calculated couplings with measured ones.", "Spin–orbit coupling is left out, which can move the gradients at and beside Np and Sn. In our tests it moved some heavy elements' by next to nothing, and Bi's in Bi₂Se₃ by over half.", "The gradients are those of the magnetic state, whose order, uneven filling of the orbitals or slight distortion can give a site a gradient or an asymmetry that the structure's symmetry forbids.", "The line was fitted to shifts from −57 to +35 mm/s, so one outside that range may be further off.", "The remaining notes are on the crystal's structure and ground state.", "The ground state's moments on neptunium are the spins alone, without the orbital moments that spin–orbit coupling brings. The real moments on neptunium, and their order, may be quite different, or they may vanish.", "With spin–orbit coupling a gap in r²SCAN+U is usually too narrow, so it needn't be nearer the real one than the gap without.", "r²SCAN+U can choose the wrong magnetic order, or give one to a crystal that really has none."], "caution": "The crystal's structure or ground state is in some doubt; see the notes after the results.", "structure": {"cell": {"a": 8.266}, "sites": [["K", "8c", 0.25, 0.25, 0.25], ["Np", "4a", 0, 0, 0], ["Sn", "4b", 0.5, 0.5, 0.5], ["O", "24e", 0.2497, 0, 0]], "relaxed_in": "r²SCAN+U (U = 1 eV on Np)", "starting_structure": "a calculated one from the Alexandria database"}, "values": {"sites": {"Np": {"isomer_shift_mm_per_s": -60, "quadrupole_coupling_mm_per_s": null}}}, "ground_state": {"method": "r²SCAN+U", "program": "dft", "energy_above_hull_meV_per_atom": 20, "magnetic_order": "antiferromagnetic"}, "notes_on_the_results": {"notes": ["At Np the calculation gives a quadrupole coupling eQVzz of +0.34 mm/s, from Vzz = +0.175 along ⟨100⟩ (towards a neighbouring O) and η = 0, with Vzz in 10²¹ V/m².", "No quadrupole coupling is given as a value, since the f shell may be partly filled, and this calculation can't be relied on for which of its orbitals are filled.", "No hyperfine field is given, since at Np it usually comes mostly from the 5f electrons' orbital moment, which needs spin–orbit coupling.", "The structure's symmetry would allow no gradient at Np, but the magnetic order, or a distortion too slight to be shown, breaks that symmetry.", "The remaining notes are on the crystal's structure and ground state.", "The electrons with a U may settle in several states, and this is the lowest that a search found in this cell."]}, "run_times": {"this_property": ["r²SCAN single point (20 atoms, 36 k-points, spin-polarised): 42 s on 4 vCPUs (Intel Xeon).", "r²SCAN single point (20 atoms, 150 k-points, spin-polarised): 42 s on 16 vCPUs (Intel Xeon).", "r²SCAN single point with electric field gradients (20 atoms, 150 k-points, spin-polarised, 800 eV cutoff): 48 s on 16 vCPUs (Intel Xeon).", "Together these used 27 vCPU-minutes."]}}